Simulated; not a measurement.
{"formula": "K2S5", "space_group": "P2_12_12_1", "property": "band gap", "method": {"name": "HSE06, without phonons or spin–orbit coupling, but for the values that name the coupling", "program": "dft", "known_error": "In our tests on 150 semiconductors to which it gave 1 to 4 eV, HSE06 missed the measured gap by 0.3 eV on average, and was up to about 1 eV too narrow in ionic ones."}, "notes": ["HSE06's band edges were sought on its k-mesh, at points where the ground state's bands lie at or near their edges, and where its own levels pointed to a narrower gap. So a place that symmetry doesn't fix is usually taken from those bands, and is only rough.", "Coordinates of k are in the reciprocal axes of the conventional cell."], "caution": "The crystal's structure or ground state is in some doubt; see the notes after the results.", "values": {"band_gap_eV": 2.67, "gap_type": "indirect", "valence_top_at": "zone-boundary point k = (0, 0.5, 0.5)", "conduction_bottom_at": "near k = (0, 0.23, 0)", "least_direct_gap_eV": 2.75, "least_direct_gap_at": "near k = (0, 0.33, 0)", "band_gap_with_spin_orbit_eV": 2.67}, "structure": {"cell": {"a": 6.388, "b": 6.597, "c": 16.879}, "sites": [["K", "4a", 0.0832, 0.2466, 0.1611], ["K", "4a", 0.1148, 0.4155, 0.512], ["S", "4a", 0.0548, 0.7497, 0.159], ["S", "4a", 0.055, 0.6137, 0.801], ["S", "4a", 0.0744, 0.363, 0.8754], ["S", "4a", 0.087, 0.9175, 0.5216], ["S", "4a", 0.2462, 0.838, 0.8488]], "relaxed_in": "r²SCAN+rVV10", "starting_structure": "a calculated one from the Materials Project"}, "ground_state": {"method": "r²SCAN+rVV10", "program": "dft", "energy_above_hull_meV_per_atom": 0, "band_gap_eV": 1.92, "magnetic_order": "none"}, "notes_on_the_results": {"notes": ["Spin–orbit coupling doesn't change the gap in r²SCAN on this structure, and so is taken not to change HSE06's.", "The remaining notes are on the crystal's structure and ground state.", "Only estimates put some other structures of this formula higher, so one may still be lower. They rest partly on a stored DFT result in the DFT code's r²SCAN, shifted by a fit to the scale of the DFT code's r²SCAN+rVV10, and partly on a structure that a learned potential relaxed, and DFT didn't."]}, "run_times": {"this_property": ["HSE06 single point with band energies (28 atoms, 18 k-points, bands at 7 k-points): 58 s on 32 vCPUs (AMD EPYC).", "r²SCAN single point (28 atoms, 18 k-points): 27 s on 4 vCPUs (AMD EPYC).", "r²SCAN single point (28 atoms, 60 k-points): 17 s on 16 vCPUs (AMD EPYC).", "r²SCAN single point with band energies, 2 runs (28 atoms, 18 k-points): 14 s (bands at 12 k-points) and 34 s (bands at 38 k-points) on 16 vCPUs (AMD EPYC).", "r²SCAN+SOC single point with band energies (28 atoms, 18 k-points, with a search for the band edges over many further k-points): 2.4 min on 16 vCPUs (AMD EPYC).", "Together these used 89 vCPU-minutes.", "Of these, the runs added for a study of the band edges with spin–orbit coupling (methods run: r²SCAN, r²SCAN+SOC) used 58 vCPU-minutes.", "A calculation may also rest on runs that weren't added for it."]}}